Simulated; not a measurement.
{"fragment": "Al(C2H5)(dmap)", "formula": "AlC7H17NO", "abbreviations": {"dmap": "1-dimethylamino-2-propoxide, C5H12NO"}, "face": "η₂-CuAl(001)", "about": "Part of a network of reactions for the thermal atomic layer deposition of CuAl on itself. The slab was cut from the crystal at rev-vdW-DF2's lattice (a = 12.064, b = 4.085, c = 6.914 Å), and is 11.3 Å thick, with its lowest 70% of atoms held and Al and Cu outermost. That cell is monoclinic, with β = 124.9°. In rev-vdW-DF2 it had the lowest surface energy of 43 endings of 6 low-index faces that aren't polar, each in its smallest cell, at chemical potentials midway between those of the film's equilibria with its two neighbouring solids. In rev-vdW-DF2's tests of this slab with Cl, CO and an adatom, a finer k-mesh than the energies' moved an energy of adsorption by up to 0.02 eV (1.6%), a wider cell (where the site was the same) by 0.01 eV (1.1%), and more held layers by 0.05 eV (3.6%), where the percentages are of those energies' mean size. The film is taken to be this form of the crystal, though it may grow in another, or be amorphous.", "method": "Plane-wave PAW DFT. rev-vdW-DF2 made the structures and vibrations, from starts that learned potentials proposed, and r²SCAN+rVV10, optB88-vdW and RPBE are single points on those structures. optB88-vdW is close kin to rev-vdW-DF2, so their agreement shows little, and RPBE has no dispersion, so it binds large fragments too weakly. A star marks what is adsorbed. Each fragment is alone in its cell on a clean face, where a film that grows is crowded and rough. Energies are electronic, with no zero-point energy unless they say so. The slab is Al72Cu66, with its lowest 96 atoms held, in a cell of 1.48 nm² by 30 Å, with a dipole correction. Its k-mesh is 2×2 shifted for structures and 3×3 shifted for energies, which are extrapolated from a Gaussian smearing of 0.2 eV. Each energy had a search for lower electronic states. rev-vdW-DF2's also tested for a magnet, and the other methods have spin only where it found one. Free molecules and solids were relaxed in rev-vdW-DF2 too, in cells and meshes of their own, and each method has one cutoff for them and the slab. Atoms count as bonded within 1.22 times the sum of their covalent radii plus 0.1 Å, and hollows of different stacking aren't told apart. Wavenumbers are with the slab held still, so by the reduced mass the stretch of a bond to one of its atoms is too low, by up to about half where that atom is much the lighter.", "search": "The learned potential PET-MAD relaxed 112 starts, which were made by docking it at random sites. It then tried 96 changes to the lowest. Another learned potential relaxed 144 more starts. DFT relaxed 4 of the proposed structures.", "known_errors": ["Against 9 binding energies of H, O and small molecules on Ru, Rh and Ir, derived from measurements, the mean absolute error was 0.33 eV (29% of the mean size) in rev-vdW-DF2, 0.49 (43%) in r²SCAN+rVV10, 0.33 (29%) in optB88-vdW and 0.29 (25%) in RPBE. In rev-vdW-DF2, all of them were too strong. RPBE's error is mostly that of NH₃ and two alkanes, which it binds too weakly or not at all. In rev-vdW-DF2, 7 differences between them of over 0.2 eV (0.61 on average) were 25% off, and 100% had the right sign. So rev-vdW-DF2 missed our pass mark (0.2 eV and 25%, with differences under 50% off and 85% right in sign). Trends between faces are barely tested. No measured case had a halogen, a precursor or a large ligand, or was on Mo or a compound.", "In all 26 whole reactions that were checked against tabulated enthalpies (of metal halides, carbonyls and RuO₄), all four methods put the way from the gaseous precursor to the film too far uphill, by a mean 1.6 to 1.9 eV a molecule (47% to 57% of the mean size). Their spread doesn't show this error, and how it's shared among the steps is unknown.", "A random 75 early fragments were searched again, about three times as hard and from another seed. In rev-vdW-DF2 that found a state over 0.1 eV lower (3% of a mean formation energy) in 6 of them, by at most 0.8 eV. The larger ones among them had had about 50 to 65 starts on PET-MAD, where later ones have 112."], "first_starts_that_became_something_else_on_PET-MAD": {"Al(dmap)* + C2H5*": 2}, "formation_energy_eV": {"reaction": "Al(solid) + 7 CH4(g) + H2O(g) + NH3(g) → Al(C2H5)(dmap)* + 8 H2(g)", "rev-vdW-DF2": 2.81, "r²SCAN+rVV10": 3.38, "optB88-vdW": 2.37, "RPBE": 5.76, "range": "3.39 eV, 95% of their mean size (1.01 eV without RPBE)", "signs": "agree"}, "in_rev-vdW-DF2": {"bonded": "Al to 2 Al; O to 1 Al", "bonds_to_the_slab_Å": {"Al1–Al(s)": [2.56, 3.15], "O15–Al(s)": [1.9]}, "own_bonds_Å": {"Al1–C2": 2.0, "C2–C5": 1.54, "C9–C13": 1.52, "Al1–O15": 1.88, "C13–O15": 1.45, "C13–C16": 1.53, "Al1–N19": 2.11, "C16–N19": 1.49, "N19–C20": 1.48, "N19–C24": 1.48}, "bader_charge_e": "not given, as its basins were doubtful", "work_function_eV": {"clean": 4.1, "with_it": 2.89}, "largest_move_of_a_slab_atom_Å": 0.37, "poses_and_their_eV_above_it_on_the_structures_mesh": [["Al to 2 Al; O to 1 Al", 0.0], ["Al to 1 Al; O to 1 Al", 0.02], ["Al to 1 Al and 1 Cu; O to 1 Al", 0.09], ["Al to 1 Al and 1 Cu; O to 1 Al", 0.14]], "structure_Å": "Al1 0.00 0.00 2.26; C2 -0.65 -1.61 3.25; H3 -1.51 -2.01 2.68; H4 -1.09 -1.31 4.22; C5 0.38 -2.73 3.45; H6 0.77 -3.09 2.49; H7 -0.04 -3.61 3.97; H8 1.26 -2.39 4.03; C9 -3.09 2.39 3.35; H10 -3.67 2.72 2.47; H11 -3.50 1.44 3.70; H12 -3.20 3.15 4.14; C13 -1.62 2.23 2.99; H14 -1.23 3.18 2.57; O15 -1.42 1.20 1.99; C16 -0.81 1.82 4.22; H17 -0.71 2.68 4.92; H18 -1.35 1.01 4.74; N19 0.52 1.30 3.84; C20 1.16 0.59 4.98; H21 2.11 0.17 4.64; H22 0.50 -0.22 5.32; H23 1.35 1.29 5.81; C24 1.42 2.40 3.41; H25 1.00 2.92 2.54; H26 1.56 3.12 4.24; H27 2.39 1.99 3.11; Al(s) -2.01 1.23 0.18; Al(s) 1.56 0.22 0.25"}, "run_times": ["a search for a fragment's poses with the learned potential PET-MAD (165 atoms): 2,671 s on 16 vCPUs (Intel Xeon).", "relaxations with a learned potential, and not DFT (165 atoms): 30 s on one shared H100.", "rev-vdW-DF2 relaxation of a slab, 5 runs (138 to 165 atoms): 83 to 818 s each on 16 vCPUs (AMD EPYC, Intel Xeon).", "rev-vdW-DF2 single point on a slab, with a search for lower electronic states, 2 runs (138 atoms): 58 to 892 s each on 16 vCPUs (AMD EPYC, Intel Xeon).", "r²SCAN+rVV10 single point on a slab, with a search for lower electronic states, 2 runs (138 to 165 atoms): 311 to 752 s each on 16 vCPUs (AMD EPYC, Intel Xeon).", "optB88-vdW single point on a slab, with a search for lower electronic states, 2 runs (138 to 165 atoms): 131 to 238 s each on 16 vCPUs (AMD EPYC, Intel Xeon).", "RPBE single point on a slab, with a search for lower electronic states, 2 runs (138 to 165 atoms): 136 to 166 s each on 16 vCPUs (Intel Xeon).", "a run of the DFT code that needed more memory, 2 runs (165 atoms): 679 to 1,044 s each on 16 vCPUs (AMD EPYC).", "rev-vdW-DF2 single point on a slab, with a search for lower electronic states, 2 runs (165 atoms): 308 to 388 s each on 32 vCPUs (AMD EPYC).", "rev-vdW-DF2 force constants of an adsorbate by finite differences in the DFT code, 5 runs (165 atoms): 1,170 to 2,287 s each on 16 vCPUs (AMD EPYC, Intel Xeon)."]}